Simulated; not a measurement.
{"formula": "LiTlCuBr4", "space_group": "P-1", "property": "magnetic ground state among collinear orders", "method": {"name": "r²SCAN+U+rVV10 (U = 3 eV on Cu)", "program": "dft", "known_error": "It can choose the wrong order, or give one to a crystal that really has none, and on three antiferromagnets of divalent Cu in our tests, r²SCAN with a U made the strongest coupling 1.3 to 1.9 times the measured one. Its competing phases and elements may have used any of our builds. Put on one zero, their energies agreed within 0.13 meV per atom in nine of ten, but about one magnetic run in fifty ended in another state."}, "notes": ["The moments are spins alone, and a site's is that within a sphere whose radius is about 0.4 of its atom's shortest bond.", "A label such as Br2 counts that element's sites, in the structure's order.", "The values with spin–orbit coupling rest on a further run, with no atom moved and the spins started along c. All the others leave it out.", "In our tests on five chlorides and bromides, the gap in r²SCAN with a U was up to 1.5 eV too narrow.", "Where Cu is beyond divalent, the gap and the moments can be false: r²SCAN with a U gave both to LaCuO₃, whose films are paramagnetic metals (Wang et al., arXiv:2504.07369, 2025).", "With a U, an order of the d orbitals can distort a crystal far more than it really does."], "caution": "Some of these results are doubtful; see the notes after them.", "values": {"magnetic_order": "antiferromagnetic", "kind_of_order_is_decided_in_this_method": true, "net_moment_μB_per_formula_unit": 0.0, "site_moments_μB": {"Cu": [0.46, -0.46], "Br2": [0.08, -0.08], "Br1": [0.08, -0.08], "Br3": [0.08, -0.08], "Br4": [0.07, -0.07]}, "with_spin_orbit": {"sizes_of_spin_moments_μB": {"Cu": 0.46}}, "without_it_on_the_same_k_points": {"sizes_of_spin_moments_μB": {"Cu": 0.46}}, "list_of_orders_from_another_structure_or_filling": [{"order": "spins opposed in all of the Cu–Cu pairs at 5.79 Å, none at 6.54 Å, none at 6.65 Å and none at 6.67 Å (0.4 μB on Cu)", "energy_meV_per_magnetic_atom": -7.0}, {"order": "the ground state's order (spins opposed in half of the Cu–Cu pairs at 5.79 Å, half at 6.54 Å, half at 6.65 Å and none at 6.67 Å)", "energy_meV_per_magnetic_atom": -6.9}, {"order": "spins opposed in none of the Cu–Cu pairs at 5.79 Å, none at 6.54 Å, all at 6.65 Å and all at 6.67 Å (0.4 μB on Cu)", "energy_meV_per_magnetic_atom": -6.6}, {"order": "spins opposed in none of the Cu–Cu pairs at 5.79 Å, all at 6.54 Å, all at 6.65 Å and none at 6.67 Å (0.4 μB on Cu)", "energy_meV_per_magnetic_atom": -6.4}, {"order": "parallel spins (0.4 μB on Cu)", "energy_meV_per_magnetic_atom": 0}]}, "structure": {"cell": {"a": 6.667, "b": 7.983, "c": 8.354, "alpha": 111.13, "beta": 105.3, "gamma": 90.94}, "sites": [["Li", "2i", 0.2259, 0.3514, 0.3671], ["Tl", "2i", 0.2216, 0.2155, 0.8504], ["Cu", "2i", 0.325, 0.7129, 0.7515], ["Br", "2i", 0.0584, 0.7922, 0.5457], ["Br", "2i", 0.0954, 0.6326, 0.8934], ["Br", "2i", 0.3947, 0.0749, 0.2099], ["Br", "2i", 0.4892, 0.5496, 0.2918]], "relaxed_in": "r²SCAN+U+rVV10 (U = 3 eV on Cu)", "starting_structure": "a calculated one from the Alexandria database"}, "ground_state": {"method": "r²SCAN+U+rVV10", "program": "dft", "energy_above_hull_meV_per_atom": 57}, "notes_on_the_results": {"notes": ["By their coarse meshes of k-points, the list's energies can be several meV off.", "The runs in the list of orders had another structure, spin state or filling of the orbitals than the ground state, so their energies don't measure the coupling of its spins.", "The crystal's relaxation began in space group P2_1/m with 14 atoms in the primitive cell, and didn't keep that symmetry.", "Spins are parallel out to 5.46 Å, and opposed in all of the Cu–Cu pairs at 6.29 Å and in none at 6.67 Å. The spins form alternating (0 1 −1) layers, 6.7 Å apart.", "This is the lowest state found from 18 collinear starts. The list's distances and energies, per Cu, are from rougher runs with fewer k-points, on one structure from earlier in the search, far from the final one. With the two compared states relaxed and with the full k-points, this state lies 4.6 meV per Cu below parallel spins. The order that is lowest in the list has no final run to set against this one, so the pattern of the opposed spins is in doubt. The list leaves out further states, from −1.5 up.", "Parallel spins gain 166 meV per Cu by a distortion that changes the crystal's symmetry, to which an opposed order led, and the comparison allows for that.", "The electrons with a U may settle in several states, and this is the lowest that a search found in this cell. The orbitals with a U have less symmetry than the starting structure, and the atoms were free to follow."]}}